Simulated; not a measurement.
{"formula": "BaIn2O4", "space_group": "P2_1/c", "property": "elastic stiffness", "method": {"name": "r²SCAN, from the stresses under strains of about 1% with the atoms relaxed, at 0 K", "program": "dft", "known_error": "In our tests of r²SCAN on semiconductors and insulators without moments, the bulk modulus was typically 6% from the measured one (167 crystals), and the shear modulus 4%, mostly too high (57)."}, "notes": ["The constants are the independent ones, in Voigt's notation, with x along a and y in the plane of a and b.", "The first three moduli are a polycrystal's, as Hill's means of Reuss's and Voigt's bounds, and they give the sound speeds and the Debye temperature. The hydrostatic bulk modulus is a single crystal's, in the limit of zero pressure. The minimum conductivity is Cahill's estimate of what vibrations alone would carry in the same solid fully disordered, at high temperature, and isn't the crystal's.", "An elastically stable crystal can still have unstable vibrations.", "The remaining notes are on the crystal's structure and ground state.", "The gap of an oxide of Zn, Cd, In or tetravalent Sn in r²SCAN is often half the real one."], "caution": "The crystal's structure or ground state is in some doubt; see the notes after the results.", "values": {"bulk_modulus_GPa": 125, "shear_modulus_GPa": 47.2, "young_modulus_GPa": 126, "poisson_ratio": 0.33, "elastically_stable": true, "elastic_constants_GPa": {"C11": 208, "C12": 73.9, "C13": 73.1, "C22": 225, "C23": 99.6, "C33": 209, "C44": 54.1, "C55": 30.3, "C66": 35.0, "C15": -0.1, "C25": 9.8, "C35": 8.9, "C46": 7.5}, "density_g_per_cm3": 6.91, "hydrostatic_bulk_modulus_GPa": 124, "bulk_modulus_bounds_GPa": [124, 126], "shear_modulus_bounds_GPa": [44.2, 50.3], "universal_anisotropy_index": 0.7, "bulk_over_shear_modulus": 2.65, "young_moduli_along_x_y_z_GPa": [173, 168, 155], "linear_compressibilities_along_x_y_z_per_TPa": [3.04, 2.33, 2.67], "longitudinal_sound_speed_km_per_s": 5.22, "transverse_sound_speed_km_per_s": 2.61, "mean_sound_speed_km_per_s": 2.93, "debye_temperature_K": 356, "minimum_lattice_thermal_conductivity_W_per_m_K": 0.96}, "structure": {"cell": {"a": 10.424, "b": 5.847, "c": 14.478, "beta": 110.06}, "sites": [["Ba", "4e", 0.0799, 0.2438, 0.4384], ["Ba", "4e", 0.2461, 0.7436, 0.3092], ["In", "4e", 0.0821, 0.2433, 0.1864], ["In", "4e", 0.2729, 0.7496, 0.5701], ["In", "4e", 0.3784, 0.2457, 0.6929], ["In", "4e", 0.4445, 0.2462, 0.4462], ["O", "4e", 0.0089, 0.0175, 0.2677], ["O", "4e", 0.0914, 0.6948, 0.4463], ["O", "4e", 0.1881, 0.0419, 0.6149], ["O", "4e", 0.2155, 0.5069, 0.6543], ["O", "4e", 0.2833, 0.2025, 0.8168], ["O", "4e", 0.367, 0.5755, 0.9803], ["O", "4e", 0.419, 0.0523, 0.065], ["O", "4e", 0.4614, 0.5958, 0.1917]], "relaxed_in": "r²SCAN", "starting_structure": "a calculated one from the Materials Project"}, "ground_state": {"method": "r²SCAN", "program": "dft", "energy_above_hull_meV_per_atom": 20, "magnetic_order": "none"}, "notes_on_the_results": {"notes": ["The remaining notes are on the crystal's structure and ground state.", "The crystal lies 20 meV per atom above another structure of this formula, one from OQMD in space group P2_1/m."]}, "run_times": {"this_property": ["r²SCAN relaxation in a fixed cell for the elastic constants, 9 runs (56 atoms, 30 k-points): from 50 s (5 steps) to 2.5 min (6 steps) on 16 vCPUs (AMD EPYC), summing to 12 min."]}}